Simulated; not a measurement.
{"material": "Ni₃Sb on 6H-SiC(0001)", "family": "contacts to silicon carbide", "design": {"semiconductor": "6H-SiC", "face": "(0001)", "contact": "Ni3Sb"}, "name": "Ni₃Sb on 6H-SiC(0001)", "semiconductor": "6H-SiC", "semiconductor_face": "(0001)", "contact": "Ni3Sb", "contact_structure": "relaxed from COD 1537947", "contact_space_group": "Pmmn", "spin": "none, so any magnetic order is left out", "terminating_element": null, "segregated_element": null, "method": "Periodic cells of alternating semiconductor and contact, each with two interfaces and its own orientation of the contact, which takes the strain. The learned potential PET-MAD chose each cell's endings and arrangement. Our DFT code then relaxed all but the semiconductor's middle in r²SCAN (PAW, 480 eV). A barrier joins r²SCAN's Fermi level to the bulk's HSE06 band edges through the electrostatic potential in that middle, with spin–orbit coupling in the valence edge. It is the named face's, and the interface energy is the mean of that face's and the opposite one's. The interface energy is against the bulk semiconductor and the strained contact, whose strain energy is the learned potential's, at the chemical potentials given, which are in the middle of any range that is left free, and against the pure element for any added atoms. That with no reservoir has each cell at the potentials that favour it least, of those that the two crystals allow. A relaxation has settled once its forces are under 0.12 eV/Å and the next step promises under 0.03 eV, or once they are under 0.35 eV/Å and two steps have gained under 0.03 eV.", "check_against_measurements": {"summary": "This method failed its comparison with measurements on such contacts. Against 8 published barriers of cleanly laid or reacted contacts on bare 6H-SiC, it was 0.39 eV off (root mean square), and 0.18 eV too high on average. Seven more, on oxygen-covered 3C-SiC, were 0.71 eV too low. Over all 15, the difference between two contacts was 0.51 eV off, which is worse than the 0.41 eV of predicting none, and had the right sign in only 12 of 23 pairs that differ by 0.2 eV or more. Most compounds, and interface energies, are unchecked. The calculated gaps are 0.11 to 0.14 eV under the measured ones in Hara's thesis (Kyoto University). So these values are this method's, and aren't known to be a real contact's.", "properties": {}}, "notes": ["on this polar face the barrier is rough, as the potential's slope in the semiconductor's middle is followed in a straight line to the face", "every interface is clean and at 0 K; the search lets the outer 3 to 4 Å of each crystal mix, which for a reactive metal can take up most or all of the contact, as that may be only 11 Å thick", "the search is short and can miss the lowest arrangement, and the barriers have no image lowering or band bending", "the k-mesh is shifted to leave out the zone's centre, so states at a band's very edge aren't sampled; a negative barrier means that the Fermi level lies in the band, and its size is rough", "VASP supplied the band edges' small steps from the k-mesh to the true extrema, and the spin–orbit shift", "the search could add or remove outer atoms, so the element that meets the contact needn't be the one that usually ends this face"], "electron_barrier_eV": 1.08, "hole_barrier_eV": 1.83, "hse06_band_gap_eV": 2.91, "interface_energy_J_per_m2": 1.09, "interface_energy_with_no_reservoir_J_per_m2": 1.45, "values_are": "means over the cells", "cells_without_a_result": 0, "barrier_standard_error_eV": 0.14, "barrier_standard_error_is": "from the 0.27 eV by which such a contact's cells usually scatter", "chemical_potentials_against_the_elements_eV": {"Si": -0.36, "C": -0.36, "Ni": -0.07, "Sb": -0.2}, "cells": [{"contact_face": "(101)", "contact_strains_percent": [1.1, -0.3], "area_angstrom2": 32.8, "formula": "C32Ni25Sb8Si36", "electron_barrier_eV": 0.99, "hole_barrier_eV": 1.92, "interface_energy_J_per_m2": 1.12, "rough_electron_barrier_at_the_opposite_face_eV": 1.25, "k_mesh": [6, 4, 1], "largest_force_eV_per_angstrom": 0.087, "relaxation_settled": true, "thickest_mixed_layer_angstrom": 0.0, "contact_atoms": 33, "contact_atoms_over_3.6_angstrom_from_the_semiconductors": 21, "structure_from_the_learned_potential": {"lattice_angstrom": [[0.0, 5.329, 0.0], [-6.153, 0.0, 0.0], [-0.079, -0.181, 35.024]], "species": ["Ni", "Ni", "Sb", "Ni", "Sb", "Ni", "Ni", "Ni", "Ni", "Ni", "Si", "Si", "Si", "Si", "C", "C", "C", "C", "Si", "Si", "Si", "Si", "C", "C", "C", "C", "Si", "Si", "Si", "Si", "C", "C", "C", "C", "Si", "Si", "Si", "Si", "C", "C", "C", "C", "Si", "Si", "Si", "Si", "C", "C", "C", "C", "Si", "Si", "Si", "Si", "C", "C", "C", "C", "Si", "Si", "Si", "Si", "C", "C", "C", "C", "Si", "Si", "Si", "Si", "C", "C", "C", "C", "Si", "Si", "Si", "Si", "Ni", "Ni", "Sb", "Ni", "Sb", "Ni", "Ni", "Ni", "Ni", "Sb", "Ni", "Ni", "Sb", "Ni", "Ni", "Ni", "Ni", "Sb", "Ni", "Ni", "Sb", "Ni", "Ni"], "cartesian_positions_angstrom": [[-0.118, 0.43, -14.119], [-0.121, 3.105, -14.115], [-4.387, 4.43, -13.101], [-4.402, 1.768, -12.915], [-1.664, 1.766, -12.645], [-1.633, 4.435, -12.532], [-5.949, 0.358, -11.219], [-5.956, 3.18, -11.22], [-3.337, 0.346, -11.08], [-3.324, 3.193, -11.082], [-1.558, 4.44, -10.046], [-4.684, 4.422, -9.779], [-0.334, 1.77, -9.636], [-2.701, 1.768, -9.574], [-1.54, 4.438, -7.991], [-4.629, 4.433, -7.893], [-6.138, 1.78, -7.812], [-3.076, 1.779, -7.776], [-3.07, 5.309, -7.263], [-0.018, 5.317, -7.261], [-1.529, 2.69, -7.215], [-4.613, 2.663, -7.22], [-3.075, 5.316, -5.361], [-4.616, 2.667, -5.336], [-0.009, -0.007, -5.361], [-1.535, 2.678, -5.333], [-4.618, 4.44, -4.718], [-0.0, 1.775, -4.718], [-1.54, 4.443, -4.709], [-3.075, 1.773, -4.722], [-4.615, 4.441, -2.831], [0.0, 1.776, -2.831], [-1.538, 4.441, -2.831], [-3.077, 1.776, -2.831], [0.0, 3.553, -2.204], [-1.538, 0.888, -2.204], [-3.077, 3.553, -2.204], [-4.615, 0.888, -2.204], [0.0, 3.553, -0.317], [-1.538, 0.888, -0.317], [-3.077, 3.553, -0.317], [-4.615, 0.888, -0.317], [-3.077, 5.329, 0.314], [-4.615, 2.664, 0.314], [0.0, 0.0, 0.314], [-1.538, 2.664, 0.314], [-3.077, 5.329, 2.206], [-4.615, 2.664, 2.206], [0.0, 0.0, 2.206], [-1.538, 2.664, 2.206], [0.0, 3.553, 2.831], [-1.538, 0.888, 2.831], [-3.077, 3.553, 2.831], [-4.615, 0.888, 2.831], [0.001, 3.554, 4.724], [-1.54, 0.893, 4.725], [-3.075, 3.554, 4.725], [-4.616, 0.886, 4.723], [-4.613, 4.438, 5.347], [0.003, 1.776, 5.344], [-1.536, 4.447, 5.343], [-3.083, 1.777, 5.346], [-6.15, 1.776, 7.238], [-1.531, 4.451, 7.24], [-4.611, 4.434, 7.246], [-3.091, 1.776, 7.248], [-1.537, 2.663, 7.828], [-3.082, 5.325, 7.855], [-6.132, 5.334, 7.873], [-4.633, 2.669, 7.899], [-1.55, 2.668, 9.713], [-3.096, 5.302, 9.753], [-6.118, 5.323, 9.774], [-4.665, 2.648, 9.833], [-1.509, 4.437, 10.259], [-3.078, 1.795, 10.284], [-0.087, 1.741, 10.506], [-4.627, 4.407, 10.555], [-2.857, 0.225, 11.805], [-0.776, 1.573, 12.709], [-0.977, 4.174, 12.882], [-4.596, 4.253, 12.939], [-4.434, 1.65, 13.167], [-2.541, 0.266, 14.283], [-2.56, 2.912, 14.351], [-6.043, 0.259, 14.764], [-6.058, 2.908, 14.807], [-4.151, 4.261, 15.854], [-4.151, 1.583, 15.87], [-1.498, 4.265, 16.27], [-1.504, 1.573, 16.273], [-5.734, 2.916, 17.374], [-5.731, 0.26, 17.38], [-3.141, 0.254, 17.836], [-3.136, 2.919, 17.823], [-1.214, 4.25, 18.928], [-1.216, 1.587, 18.946], [-4.72, 4.247, 19.314], [-4.718, 1.588, 19.359], [-2.796, 2.919, 20.442], [-2.799, 0.252, 20.445]]}, "structure_relaxed_in_r2scan": {"lattice_angstrom": [[0.0, 5.329, 0.0], [-6.153, 0.0, 0.0], [-0.089, -0.181, 34.988]], "species": ["Ni", "Ni", "Sb", "Ni", "Sb", "Ni", "Ni", "Ni", "Ni", "Ni", "Si", "Si", "Si", "Si", "C", "C", "C", "C", "Si", "Si", "Si", "Si", "C", "C", "C", "C", "Si", "Si", "Si", "Si", "C", "C", "C", "C", "Si", "Si", "Si", "Si", "C", "C", "C", "C", "Si", "Si", "Si", "Si", "C", "C", "C", "C", "Si", "Si", "Si", "Si", "C", "C", "C", "C", "Si", "Si", "Si", "Si", "C", "C", "C", "C", "Si", "Si", "Si", "Si", "C", "C", "C", "C", "Si", "Si", "Si", "Si", "Ni", "Ni", "Sb", "Ni", "Sb", "Ni", "Ni", "Ni", "Ni", "Sb", "Ni", "Ni", "Sb", "Ni", "Ni", "Ni", "Ni", "Sb", "Ni", "Ni", "Sb", "Ni", "Ni"], "cartesian_positions_angstrom": [[-0.101, 0.424, -14.077], [-0.104, 3.11, -14.081], [-4.361, 4.432, -13.09], [-4.404, 1.769, -12.923], [-1.667, 1.77, -12.629], [-1.637, 4.434, -12.559], [-5.983, 0.354, -11.221], [-5.983, 3.183, -11.23], [-3.322, 0.354, -11.077], [-3.324, 3.185, -11.083], [-1.572, 4.427, -10.042], [-4.692, 4.427, -9.796], [-0.332, 1.778, -9.632], [-2.693, 1.778, -9.566], [-1.541, 4.434, -7.984], [-4.631, 4.433, -7.908], [-6.139, 1.776, -7.809], [-3.072, 1.777, -7.771], [-3.072, 5.308, -7.271], [-0.016, 5.315, -7.266], [-1.528, 2.686, -7.211], [-4.613, 2.664, -7.234], [-3.075, 5.318, -5.359], [-4.616, 2.671, -5.339], [-0.007, -0.005, -5.358], [-1.534, 2.68, -5.326], [-4.617, 4.439, -4.723], [0.002, 1.777, -4.724], [-1.54, 4.445, -4.714], [-3.077, 1.776, -4.729], [-4.615, 4.441, -2.831], [0.0, 1.776, -2.831], [-1.538, 4.441, -2.831], [-3.077, 1.776, -2.831], [0.0, 3.553, -2.204], [-1.538, 0.888, -2.204], [-3.077, 3.553, -2.204], [-4.615, 0.888, -2.204], [0.0, 3.553, -0.317], [-1.538, 0.888, -0.317], [-3.077, 3.553, -0.317], [-4.615, 0.888, -0.317], [-3.077, 5.329, 0.314], [-4.615, 2.664, 0.314], [0.0, 0.0, 0.314], [-1.538, 2.664, 0.314], [-3.077, 5.329, 2.206], [-4.615, 2.664, 2.206], [0.0, 0.0, 2.206], [-1.538, 2.664, 2.206], [0.0, 3.553, 2.831], [-1.538, 0.888, 2.831], [-3.077, 3.553, 2.831], [-4.615, 0.888, 2.831], [0.002, 3.553, 4.72], [-1.539, 0.892, 4.72], [-3.074, 3.553, 4.72], [-4.616, 0.885, 4.719], [-4.612, 4.438, 5.351], [0.003, 1.777, 5.349], [-1.536, 4.447, 5.346], [-3.083, 1.778, 5.349], [-6.15, 1.777, 7.238], [-1.531, 4.451, 7.234], [-4.608, 4.437, 7.241], [-3.09, 1.778, 7.242], [-1.539, 2.666, 7.839], [-3.08, 5.328, 7.866], [-6.131, 5.334, 7.883], [-4.632, 2.67, 7.908], [-1.549, 2.664, 9.717], [-3.091, 5.303, 9.756], [-6.117, 5.316, 9.772], [-4.66, 2.646, 9.83], [-1.502, 4.428, 10.268], [-3.076, 1.795, 10.306], [-0.079, 1.731, 10.518], [-4.629, 4.399, 10.557], [-2.875, 0.199, 11.795], [-0.8, 1.581, 12.706], [-0.957, 4.189, 12.88], [-4.583, 4.228, 12.977], [-4.451, 1.624, 13.173], [-2.529, 0.275, 14.277], [-2.565, 2.91, 14.308], [-6.046, 0.255, 14.763], [-6.053, 2.924, 14.817], [-4.133, 4.268, 15.841], [-4.174, 1.594, 15.862], [-1.485, 4.275, 16.274], [-1.516, 1.588, 16.261], [-5.738, 2.915, 17.377], [-5.739, 0.271, 17.362], [-3.134, 0.263, 17.824], [-3.124, 2.922, 17.806], [-1.207, 4.253, 18.924], [-1.23, 1.58, 18.957], [-4.704, 4.253, 19.287], [-4.73, 1.59, 19.358], [-2.803, 2.912, 20.416], [-2.802, 0.26, 20.424]]}}, {"contact_face": "(011)", "contact_strains_percent": [1.9, -4.1], "area_angstrom2": 57.4, "formula": "C63Ni49Sb16Si70", "electron_barrier_eV": 1.12, "hole_barrier_eV": 1.79, "interface_energy_J_per_m2": 0.92, "rough_electron_barrier_at_the_opposite_face_eV": 0.96, "k_mesh": [4, 4, 1], "largest_force_eV_per_angstrom": 0.112, "relaxation_settled": true, "thickest_mixed_layer_angstrom": 0.0, "contact_atoms": 65, "contact_atoms_over_3.6_angstrom_from_the_semiconductors": 45, "structure_from_the_learned_potential": {"lattice_angstrom": [[-1.538, 7.993, 0.0], [-6.153, -5.329, 0.0], [1.807, 4.969, 39.193]], "species": ["Ni", "Ni", "Sb", "Sb", "Sb", "Sb", "Ni", "Ni", "Ni", "Ni", "Ni", "Ni", "Ni", "Ni", "Ni", "Ni", "Ni", "Si", "Si", "Si", "Si", "Si", "Si", "Si", "C", "C", "C", "C", "C", "C", "C", "Si", "Si", "Si", "Si", "Si", "Si", "Si", "C", "C", "C", "C", "C", "C", "C", "Si", "Si", "Si", "Si", "Si", "Si", "Si", "C", "C", "C", "C", "C", "C", "C", "Si", "Si", "Si", "Si", "Si", "Si", "Si", "C", "C", "C", "C", "C", "C", "C", "Si", "Si", "Si", "Si", "Si", "Si", "Si", "C", "C", "C", "C", "C", "C", "C", "Si", "Si", "Si", "Si", "Si", "Si", "Si", "C", "C", "C", "C", "C", "C", "C", "Si", "Si", "Si", "Si", "Si", "Si", "Si", "C", "C", "C", "C", "C", "C", "C", "Si", "Si", "Si", "Si", "Si", "Si", "Si", "C", "C", "C", "C", "C", "C", "C", "Si", "Si", "Si", "Si", "Si", "Si", "Si", "C", "C", "C", "C", "C", "C", "C", "Si", "Si", "Si", "Si", "Si", "Si", "Si", "Ni", "Ni", "Sb", "Sb", "Ni", "Sb", "Sb", "Ni", "Ni", "Ni", "Ni", "Ni", "Ni", "Ni", "Ni", "Ni", "Ni", "Ni", "Sb", "Sb", "Sb", "Sb", "Ni", "Ni", "Ni", "Ni", "Ni", "Ni", "Ni", "Ni", "Ni", "Ni", "Ni", "Ni", "Sb", "Sb", "Sb", "Sb", "Ni", "Ni", "Ni", "Ni", "Ni", "Ni", "Ni", "Ni", "Ni", "Ni"], "cartesian_positions_angstrom": [[-1.788, 3.232, -16.318], [-4.82, 0.572, -16.237], [-1.255, 5.762, -15.985], [-4.248, 2.986, -15.894], [-6.252, -3.878, -15.717], [-3.291, -1.451, -15.68], [-2.471, 0.876, -15.162], [-5.862, -1.381, -15.12], [-6.054, 1.184, -13.776], [-4.131, 4.475, -13.656], [-1.678, 4.825, -13.644], [-1.738, -1.214, -13.615], [-1.259, 2.493, -13.582], [-4.894, -2.875, -13.511], [-4.135, -0.466, -13.486], [-3.759, 2.073, -13.46], [-6.162, -4.932, -13.438], [-2.019, 0.747, -12.431], [-5.763, 3.287, -12.41], [-6.095, -1.387, -12.406], [-1.546, 6.475, -12.234], [-2.773, 3.545, -12.208], [-3.23, -1.981, -12.197], [-4.788, 0.893, -11.998], [-1.622, 0.862, -10.488], [-6.143, -1.722, -10.469], [-6.088, 3.506, -10.464], [-1.547, 6.261, -10.366], [-3.024, 3.557, -10.356], [-3.101, -1.818, -10.35], [-4.634, 0.886, -10.208], [-6.159, -3.563, -9.939], [-1.571, -0.878, -9.766], [-1.506, 4.47, -9.75], [-4.6, 4.404, -9.745], [-3.06, 1.779, -9.715], [-4.628, -0.916, -9.702], [-6.173, 1.802, -9.684], [-6.156, -3.556, -7.973], [-1.551, -0.885, -7.882], [-1.526, 4.452, -7.873], [-4.609, 4.425, -7.87], [-3.068, 1.778, -7.848], [-4.621, -0.903, -7.84], [-6.164, 1.787, -7.828], [-1.521, 2.665, -7.253], [-4.624, -2.686, -7.25], [-0.016, 0.016, -7.247], [-3.076, 5.33, -7.237], [-3.079, -0.004, -7.219], [-4.611, 2.662, -7.211], [-6.154, 0.003, -7.21], [-4.62, -2.674, -5.355], [-6.155, 0.002, -5.334], [-3.08, -0.003, -5.339], [-4.613, 2.663, -5.334], [-0.008, 0.007, -5.354], [-1.531, 2.665, -5.357], [-3.077, 5.33, -5.349], [-6.155, -3.553, -4.716], [-1.539, 4.44, -4.717], [-4.618, -0.894, -4.717], [-6.157, 1.78, -4.716], [-1.539, -0.887, -4.717], [-3.072, 1.776, -4.717], [-4.616, 4.44, -4.717], [-6.153, -3.553, -2.831], [-1.538, 4.441, -2.831], [-4.615, -0.888, -2.831], [-6.153, 1.776, -2.831], [-1.538, -0.888, -2.831], [-3.077, 1.776, -2.831], [-4.615, 4.441, -2.831], [-1.538, 0.888, -2.204], [-3.077, 3.553, -2.204], [-6.153, -1.776, -2.204], [-1.538, 6.217, -2.204], [-3.077, -1.776, -2.204], [-4.615, 0.888, -2.204], [-6.153, 3.553, -2.204], [-1.538, 0.888, -0.317], [-3.077, 3.553, -0.317], [-6.153, -1.776, -0.317], [-1.538, 6.217, -0.317], [-3.077, -1.776, -0.317], [-4.615, 0.888, -0.317], [-6.153, 3.553, -0.317], [-4.615, -2.664, 0.314], [-6.153, 0.0, 0.314], [-3.077, 0.0, 0.314], [-4.615, 2.664, 0.314], [0.0, 0.0, 0.314], [-1.538, 2.664, 0.314], [-3.077, 5.329, 0.314], [-4.615, -2.664, 2.206], [-6.153, 0.0, 2.206], [-3.077, 0.0, 2.206], [-4.615, 2.664, 2.206], [0.0, 0.0, 2.206], [-1.538, 2.664, 2.206], [-3.077, 5.329, 2.206], [-1.538, 0.888, 2.831], [-3.077, 3.553, 2.831], [-6.153, -1.776, 2.831], [-1.538, 6.217, 2.831], [-3.077, -1.776, 2.831], [-4.615, 0.888, 2.831], [-6.153, 3.553, 2.831], [-1.54, 0.889, 4.722], [-3.076, 3.556, 4.719], [-6.155, -1.779, 4.722], [-1.535, 6.219, 4.724], [-3.077, -1.775, 4.722], [-4.615, 0.891, 4.726], [-6.154, 3.553, 4.722], [-6.155, -3.557, 5.349], [-1.537, 4.442, 5.345], [-4.618, -0.888, 5.341], [-6.153, 1.78, 5.355], [-1.536, -0.888, 5.344], [-3.076, 1.782, 5.345], [-4.615, 4.44, 5.34], [-4.616, 4.438, 7.227], [-1.539, -0.891, 7.236], [-4.621, -0.89, 7.234], [-1.538, 4.446, 7.241], [-6.152, -3.564, 7.246], [-3.072, 1.789, 7.242], [-6.151, 1.784, 7.263], [-3.077, 0.004, 7.831], [-4.61, -2.675, 7.853], [-6.158, 0.005, 7.86], [-1.522, 2.67, 7.862], [-3.089, 5.326, 7.861], [-4.608, 2.679, 7.878], [-1.549, 7.985, 7.896], [-3.097, 0.009, 9.718], [-4.603, -2.678, 9.736], [-3.104, 5.313, 9.745], [-1.502, 2.672, 9.771], [-6.171, 0.005, 9.795], [-4.597, 2.684, 9.808], [-1.56, 7.96, 9.822], [-4.62, -0.906, 10.298], [-3.039, 1.774, 10.329], [-1.578, 4.453, 10.372], [-6.131, 1.78, 10.398], [-1.607, -0.926, 10.445], [-6.113, -3.57, 10.46], [-4.63, 4.472, 10.516], [-2.348, -1.197, 12.573], [-5.787, -3.774, 12.67], [-2.093, 1.272, 12.76], [-4.895, -1.472, 12.845], [-4.79, 4.521, 12.823], [-2.266, 4.843, 12.971], [-5.667, 2.164, 13.021], [-1.916, 7.371, 13.776], [-3.963, 0.412, 14.205], [-0.878, 3.062, 14.212], [-3.417, 2.866, 14.366], [-6.412, 0.132, 14.446], [-2.365, -1.53, 14.994], [-5.351, -4.155, 15.023], [-1.746, 0.943, 15.31], [-4.829, -1.722, 15.367], [-5.278, 1.902, 15.832], [-2.194, 4.575, 15.808], [-1.623, 6.999, 16.262], [-4.689, 4.349, 16.184], [-3.659, 0.048, 16.736], [-0.591, 2.706, 16.733], [-6.183, -0.159, 17.065], [-3.106, 2.511, 17.021], [-6.619, 3.468, 17.638], [-3.559, 6.126, 17.644], [-4.5, -2.097, 17.963], [-1.424, 0.566, 17.946], [-5.028, 1.62, 18.402], [-1.955, 4.287, 18.405], [-1.356, 6.7, 18.825], [-4.434, 4.044, 18.783], [-3.348, -0.323, 19.322], [-6.425, -2.99, 19.31], [-5.867, -0.534, 19.664], [-2.785, 2.143, 19.62], [-3.286, 5.816, 20.239], [-6.353, 3.159, 20.22], [-4.255, -2.38, 20.533], [-1.166, 0.262, 20.51], [-4.729, 1.273, 20.984], [-1.664, 3.941, 21.02], [-4.139, 3.71, 21.519], [-7.22, 1.04, 21.541], [-3.085, -0.596, 21.915], [-6.194, -3.283, 21.865], [-5.608, -0.84, 22.214], [-2.488, 1.768, 22.121]]}, "structure_relaxed_in_r2scan": {"lattice_angstrom": [[-1.538, 7.993, 0.0], [-6.153, -5.329, 0.0], [1.756, 4.987, 39.158]], "species": ["Ni", "Ni", "Sb", "Sb", "Sb", "Sb", "Ni", "Ni", "Ni", "Ni", "Ni", "Ni", "Ni", "Ni", "Ni", "Ni", "Ni", "Si", "Si", "Si", "Si", "Si", "Si", "Si", "C", "C", "C", "C", "C", "C", "C", "Si", "Si", "Si", "Si", "Si", "Si", "Si", "C", "C", "C", "C", "C", "C", "C", "Si", "Si", "Si", "Si", "Si", "Si", "Si", "C", "C", "C", "C", "C", "C", "C", "Si", "Si", "Si", "Si", "Si", "Si", "Si", "C", "C", "C", "C", "C", "C", "C", "Si", "Si", "Si", "Si", "Si", "Si", "Si", "C", "C", "C", "C", "C", "C", "C", "Si", "Si", "Si", "Si", "Si", "Si", "Si", "C", "C", "C", "C", "C", "C", "C", "Si", "Si", "Si", "Si", "Si", "Si", "Si", "C", "C", "C", "C", "C", "C", "C", "Si", "Si", "Si", "Si", "Si", "Si", "Si", "C", "C", "C", "C", "C", "C", "C", "Si", "Si", "Si", "Si", "Si", "Si", "Si", "C", "C", "C", "C", "C", "C", "C", "Si", "Si", "Si", "Si", "Si", "Si", "Si", "Ni", "Ni", "Sb", "Sb", "Ni", "Sb", "Sb", "Ni", "Ni", "Ni", "Ni", "Ni", "Ni", "Ni", "Ni", "Ni", "Ni", "Ni", "Sb", "Sb", "Sb", "Sb", "Ni", "Ni", "Ni", "Ni", "Ni", "Ni", "Ni", "Ni", "Ni", "Ni", "Ni", "Ni", "Sb", "Sb", "Sb", "Sb", "Ni", "Ni", "Ni", "Ni", "Ni", "Ni", "Ni", "Ni", "Ni", "Ni"], "cartesian_positions_angstrom": [[-1.801, 3.234, -16.245], [-4.781, 0.616, -16.081], [-1.196, 5.735, -16.008], [-4.239, 3.015, -15.901], [-6.221, -3.856, -15.725], [-3.27, -1.422, -15.68], [-2.378, 0.836, -15.104], [-5.856, -1.391, -15.072], [-6.077, 1.187, -13.755], [-4.167, 4.481, -13.651], [-1.694, 4.806, -13.661], [-1.73, -1.216, -13.593], [-1.245, 2.488, -13.578], [-4.906, -2.882, -13.478], [-4.124, -0.466, -13.493], [-3.757, 2.067, -13.496], [-6.164, -4.943, -13.443], [-2.025, 0.752, -12.441], [-5.766, 3.271, -12.406], [-6.099, -1.371, -12.409], [-1.551, 6.44, -12.227], [-2.798, 3.54, -12.222], [-3.229, -1.97, -12.187], [-4.771, 0.897, -12.008], [-1.632, 0.864, -10.492], [-6.146, -1.715, -10.467], [-6.091, 3.501, -10.464], [-1.554, 6.262, -10.359], [-3.027, 3.562, -10.362], [-3.107, -1.817, -10.342], [-4.64, 0.89, -10.212], [-6.162, -3.56, -9.96], [-1.576, -0.877, -9.773], [-1.512, 4.471, -9.757], [-4.603, 4.405, -9.754], [-3.067, 1.784, -9.727], [-4.632, -0.912, -9.71], [-6.177, 1.799, -9.69], [-6.158, -3.557, -7.974], [-1.553, -0.884, -7.878], [-1.529, 4.452, -7.87], [-4.611, 4.426, -7.868], [-3.072, 1.78, -7.849], [-4.623, -0.9, -7.839], [-6.166, 1.786, -7.826], [-1.523, 2.665, -7.263], [-4.626, -2.684, -7.26], [-0.016, 0.016, -7.254], [-3.077, 5.331, -7.245], [-3.081, -0.002, -7.229], [-4.613, 2.664, -7.22], [-6.156, 0.003, -7.218], [-4.621, -2.674, -5.355], [-6.155, 0.002, -5.333], [-3.079, -0.002, -5.338], [-4.613, 2.664, -5.334], [-0.008, 0.008, -5.352], [-1.53, 2.664, -5.357], [-3.078, 5.33, -5.348], [-6.155, -3.553, -4.719], [-1.539, 4.439, -4.721], [-4.618, -0.893, -4.721], [-6.158, 1.781, -4.72], [-1.539, -0.887, -4.72], [-3.072, 1.776, -4.721], [-4.617, 4.441, -4.721], [-6.153, -3.553, -2.831], [-1.538, 4.441, -2.831], [-4.615, -0.888, -2.831], [-6.153, 1.776, -2.831], [-1.538, -0.888, -2.831], [-3.077, 1.776, -2.831], [-4.615, 4.441, -2.831], [-1.538, 0.888, -2.204], [-3.077, 3.553, -2.204], [-6.153, -1.776, -2.204], [-1.538, 6.217, -2.204], [-3.077, -1.776, -2.204], [-4.615, 0.888, -2.204], [-6.153, 3.553, -2.204], [-1.538, 0.888, -0.317], [-3.077, 3.553, -0.317], [-6.153, -1.776, -0.317], [-1.538, 6.217, -0.317], [-3.077, -1.776, -0.317], [-4.615, 0.888, -0.317], [-6.153, 3.553, -0.317], [-4.615, -2.664, 0.314], [-6.153, 0.0, 0.314], [-3.077, 0.0, 0.314], [-4.615, 2.664, 0.314], [0.0, 0.0, 0.314], [-1.538, 2.664, 0.314], [-3.077, 5.329, 0.314], [-4.615, -2.664, 2.206], [-6.153, 0.0, 2.206], [-3.077, 0.0, 2.206], [-4.615, 2.664, 2.206], [0.0, 0.0, 2.206], [-1.538, 2.664, 2.206], [-3.077, 5.329, 2.206], [-1.538, 0.888, 2.831], [-3.077, 3.553, 2.831], [-6.153, -1.776, 2.831], [-1.538, 6.217, 2.831], [-3.077, -1.776, 2.831], [-4.615, 0.888, 2.831], [-6.153, 3.553, 2.831], [-1.538, 0.889, 4.718], [-3.074, 3.554, 4.714], [-6.153, -1.78, 4.717], [-1.535, 6.219, 4.72], [-3.075, -1.775, 4.718], [-4.614, 0.892, 4.72], [-6.153, 3.553, 4.717], [-6.153, -3.558, 5.353], [-1.535, 4.442, 5.346], [-4.617, -0.887, 5.344], [-6.151, 1.781, 5.357], [-1.534, -0.886, 5.351], [-3.074, 1.781, 5.35], [-4.613, 4.44, 5.343], [-4.612, 4.439, 7.221], [-1.536, -0.886, 7.237], [-4.62, -0.888, 7.226], [-1.536, 4.445, 7.23], [-6.149, -3.563, 7.242], [-3.068, 1.786, 7.24], [-6.145, 1.784, 7.254], [-3.08, 0.0, 7.85], [-4.608, -2.673, 7.86], [-6.158, 0.005, 7.864], [-1.518, 2.672, 7.873], [-3.084, 5.327, 7.864], [-4.601, 2.68, 7.886], [-1.539, 7.985, 7.906], [-3.095, 0.002, 9.734], [-4.604, -2.677, 9.73], [-3.096, 5.318, 9.737], [-1.497, 2.674, 9.773], [-6.167, 0.002, 9.782], [-4.588, 2.684, 9.804], [-1.544, 7.963, 9.825], [-4.63, -0.913, 10.313], [-3.03, 1.772, 10.339], [-1.577, 4.457, 10.38], [-6.116, 1.774, 10.406], [-1.589, -0.924, 10.452], [-6.108, -3.567, 10.472], [-4.624, 4.476, 10.497], [-2.326, -1.207, 12.583], [-5.796, -3.781, 12.696], [-2.094, 1.259, 12.768], [-4.862, -1.516, 12.85], [-4.763, 4.492, 12.803], [-2.261, 4.84, 12.981], [-5.693, 2.162, 13.025], [-1.916, 7.357, 13.81], [-3.975, 0.402, 14.166], [-0.896, 3.056, 14.191], [-3.44, 2.86, 14.353], [-6.397, 0.104, 14.438], [-2.397, -1.522, 15.016], [-5.363, -4.15, 15.046], [-1.771, 0.952, 15.315], [-4.851, -1.714, 15.368], [-5.283, 1.893, 15.807], [-2.222, 4.602, 15.78], [-1.63, 7.007, 16.263], [-4.705, 4.345, 16.179], [-3.668, 0.051, 16.733], [-0.609, 2.709, 16.716], [-6.188, -0.16, 17.058], [-3.114, 2.513, 17.01], [-6.619, 3.469, 17.647], [-3.558, 6.116, 17.646], [-4.499, -2.105, 17.943], [-1.414, 0.554, 17.945], [-5.047, 1.631, 18.381], [-1.97, 4.289, 18.388], [-1.36, 6.698, 18.831], [-4.433, 4.043, 18.801], [-3.35, -0.323, 19.299], [-6.437, -2.983, 19.279], [-5.873, -0.532, 19.646], [-2.792, 2.144, 19.605], [-3.28, 5.818, 20.273], [-6.352, 3.149, 20.249], [-4.255, -2.381, 20.479], [-1.163, 0.267, 20.481], [-4.721, 1.258, 20.949], [-1.662, 3.933, 20.987], [-4.144, 3.728, 21.53], [-7.231, 1.038, 21.567], [-3.098, -0.597, 21.878], [-6.19, -3.256, 21.811], [-5.603, -0.838, 22.207], [-2.472, 1.774, 22.127]]}}, {"contact_face": "(001)", "contact_strains_percent": [1.1, -3.4], "area_angstrom2": 65.6, "formula": "C72Ni59Sb18Si80", "electron_barrier_eV": 1.02, "hole_barrier_eV": 1.88, "interface_energy_J_per_m2": 0.97, "rough_electron_barrier_at_the_opposite_face_eV": 0.95, "k_mesh": [6, 2, 1], "largest_force_eV_per_angstrom": 0.052, "relaxation_settled": true, "thickest_mixed_layer_angstrom": 0.0, "contact_atoms": 77, "contact_atoms_over_3.6_angstrom_from_the_semiconductors": 51, "structure_from_the_learned_potential": {"lattice_angstrom": [[0.0, 5.329, 0.0], [-12.307, 0.0, 0.0], [-3.066, 0.901, 39.412]], "species": ["Sb", "Sb", "Sb", "Ni", "Ni", "Ni", "Ni", "Ni", "Ni", "Ni", "Ni", "Ni", "Ni", "Ni", "Ni", "Ni", "Ni", "Si", "Si", "Si", "Si", "Si", "Si", "Si", "Si", "C", "C", "C", "C", "C", "C", "C", "C", "Si", "Si", "Si", "Si", "Si", "Si", "Si", "Si", "C", "C", "C", "C", "C", "C", "C", "C", "Si", "Si", "Si", "Si", "Si", "Si", "Si", "Si", "C", "C", "C", "C", "C", "C", "C", "C", "Si", "Si", "Si", "Si", "Si", "Si", "Si", "Si", "C", "C", "C", "C", "C", "C", "C", "C", "Si", "Si", "Si", "Si", "Si", "Si", "Si", "Si", "C", "C", "C", "C", "C", "C", "C", "C", "Si", "Si", "Si", "Si", "Si", "Si", "Si", "Si", "C", "C", "C", "C", "C", "C", "C", "C", "Si", "Si", "Si", "Si", "Si", "Si", "Si", "Si", "C", "C", "C", "C", "C", "C", "C", "C", "Si", "Si", "Si", "Si", "Si", "Si", "Si", "Si", "C", "C", "C", "C", "C", "C", "C", "C", "Si", "Si", "Si", "Si", "Si", "Si", "Si", "Si", "C", "C", "C", "C", "C", "C", "C", "C", "Si", "Si", "Si", "Si", "Si", "Si", "Si", "Si", "Ni", "Ni", "Ni", "Ni", "Ni", "Ni", "Ni", "Ni", "Ni", "Sb", "Sb", "Sb", "Sb", "Sb", "Ni", "Sb", "Ni", "Ni", "Ni", "Ni", "Ni", "Ni", "Ni", "Ni", "Ni", "Ni", "Ni", "Ni", "Ni", "Ni", "Ni", "Ni", "Ni", "Sb", "Sb", "Sb", "Sb", "Sb", "Sb", "Ni", "Ni", "Ni", "Ni", "Ni", "Ni", "Ni", "Ni", "Ni", "Ni", "Ni", "Ni", "Ni", "Ni", "Ni", "Ni", "Ni", "Ni", "Sb", "Sb", "Sb"], "cartesian_positions_angstrom": [[-4.626, 3.633, -15.763], [-0.519, 3.186, -15.708], [-8.726, 3.186, -15.707], [-0.665, 0.488, -15.607], [-8.578, 0.486, -15.607], [-4.62, 1.056, -15.529], [-10.774, 1.695, -15.25], [-6.824, 2.134, -14.028], [-2.414, 2.132, -14.022], [-3.381, 5.238, -13.676], [-5.852, 5.239, -13.671], [-10.769, 4.862, -13.616], [-8.171, 4.352, -13.551], [-1.066, 4.35, -13.549], [-0.125, 1.609, -13.517], [-9.113, 1.606, -13.517], [-4.618, 2.942, -13.457], [-7.527, 0.762, -12.309], [-1.704, 0.76, -12.306], [-6.377, 3.572, -12.304], [-2.858, 3.572, -12.304], [-4.615, 1.099, -12.31], [-9.549, 3.418, -12.189], [-11.99, 3.417, -12.189], [-10.772, 1.178, -12.173], [-4.615, 0.914, -10.43], [-6.192, 3.552, -10.419], [-3.04, 3.552, -10.419], [-1.559, 0.876, -10.407], [-7.672, 0.877, -10.409], [-10.769, 0.88, -10.332], [-12.289, 3.544, -10.331], [-9.248, 3.545, -10.331], [-4.616, 4.443, -9.832], [-3.075, 1.781, -9.77], [-6.157, 1.781, -9.77], [-7.708, 4.437, -9.751], [-1.524, 4.437, -9.75], [-9.218, 1.766, -9.739], [-0.014, 1.766, -9.738], [-10.769, 4.435, -9.703], [-4.616, 4.443, -7.925], [-6.152, 1.78, -7.888], [-3.08, 1.78, -7.888], [-7.693, 4.442, -7.87], [-1.539, 4.442, -7.87], [-9.221, 1.767, -7.859], [-0.01, 1.767, -7.858], [-10.769, 4.44, -7.834], [-6.149, 0.001, -7.251], [-4.616, 2.672, -7.253], [-3.083, 0.001, -7.251], [-10.769, 2.656, -7.224], [-7.688, 2.665, -7.231], [-1.544, 2.664, -7.23], [-9.227, 5.325, -7.215], [-0.005, -0.003, -7.214], [-9.229, -0.002, -5.333], [-10.77, 2.658, -5.339], [-6.15, 5.33, -5.357], [-7.69, 2.665, -5.344], [-3.082, 5.33, -5.356], [-4.616, 2.669, -5.358], [-0.004, -0.002, -5.333], [-1.542, 2.665, -5.343], [-10.769, 4.437, -4.713], [-0.003, 1.776, -4.713], [-7.688, 4.442, -4.716], [-9.228, 1.776, -4.713], [-4.616, 4.442, -4.72], [-6.151, 1.777, -4.721], [-1.544, 4.442, -4.716], [-3.08, 1.777, -4.721], [-10.768, 4.441, -2.831], [0.0, 1.776, -2.831], [-7.692, 4.441, -2.831], [-9.23, 1.776, -2.831], [-4.615, 4.441, -2.831], [-6.153, 1.776, -2.831], [-1.538, 4.441, -2.831], [-3.077, 1.776, -2.831], [0.0, 3.553, -2.204], [-1.538, 0.888, -2.204], [-9.23, 3.553, -2.204], [-10.768, 0.888, -2.204], [-6.153, 3.553, -2.204], [-7.692, 0.888, -2.204], [-3.077, 3.553, -2.204], [-4.615, 0.888, -2.204], [0.0, 3.553, -0.317], [-1.538, 0.888, -0.317], [-9.23, 3.553, -0.317], [-10.768, 0.888, -0.317], [-6.153, 3.553, -0.317], [-7.692, 0.888, -0.317], [-3.077, 3.553, -0.317], [-4.615, 0.888, -0.317], [-9.23, 0.0, 0.314], [-10.768, 2.664, 0.314], [-6.153, 5.329, 0.314], [-7.692, 2.664, 0.314], [-3.077, 5.329, 0.314], [-4.615, 2.664, 0.314], [0.0, 0.0, 0.314], [-1.538, 2.664, 0.314], [-9.23, 0.0, 2.206], [-10.768, 2.664, 2.206], [-6.153, 5.329, 2.206], [-7.692, 2.664, 2.206], [-3.077, 5.329, 2.206], [-4.615, 2.664, 2.206], [0.0, 0.0, 2.206], [-1.538, 2.664, 2.206], [0.0, 3.553, 2.831], [-1.538, 0.888, 2.831], [-9.23, 3.553, 2.831], [-10.768, 0.888, 2.831], [-6.153, 3.553, 2.831], [-7.692, 0.888, 2.831], [-3.077, 3.553, 2.831], [-4.615, 0.888, 2.831], [-0.005, 3.549, 4.732], [-1.539, 0.884, 4.728], [-9.234, 3.558, 4.717], [-10.772, 0.89, 4.72], [-6.149, 3.558, 4.717], [-7.692, 0.894, 4.71], [-3.072, 3.549, 4.732], [-4.611, 0.889, 4.72], [-10.777, 4.444, 5.348], [-0.004, 1.77, 5.36], [-7.692, 4.448, 5.328], [-9.232, 1.779, 5.33], [-4.606, 4.444, 5.348], [-6.151, 1.779, 5.331], [-1.539, 4.442, 5.372], [-3.073, 1.769, 5.36], [-7.692, 4.453, 7.21], [-9.228, 1.781, 7.216], [-6.155, 1.78, 7.216], [-10.778, 4.446, 7.24], [-4.606, 4.447, 7.241], [-3.076, 1.764, 7.261], [-12.308, 1.766, 7.261], [-1.537, 4.441, 7.283], [-7.692, 2.684, 7.806], [-10.767, 2.67, 7.842], [-4.616, 2.67, 7.842], [-9.234, 5.328, 7.842], [-6.15, 5.328, 7.842], [-1.539, 2.66, 7.895], [-3.078, 5.321, 7.927], [-12.304, 5.323, 7.928], [-7.695, 2.713, 9.699], [-9.232, 5.334, 9.733], [-10.742, 2.667, 9.735], [-6.155, 5.334, 9.734], [-4.644, 2.667, 9.734], [-1.54, 2.647, 9.79], [-3.088, 5.308, 9.869], [-12.302, 5.309, 9.87], [-6.186, 1.781, 10.259], [-9.2, 1.78, 10.26], [-3.113, 1.806, 10.4], [-12.272, 1.806, 10.401], [-7.693, 4.504, 10.428], [-10.706, 4.398, 10.498], [-4.68, 4.397, 10.498], [-1.54, 4.392, 10.561], [-7.686, 2.645, 11.898], [-11.82, 0.194, 12.166], [-3.557, 0.195, 12.163], [-3.525, 2.806, 12.456], [-11.856, 2.806, 12.456], [-7.691, 0.008, 12.548], [-9.804, 4.113, 12.774], [-5.572, 4.115, 12.775], [-1.537, 4.222, 12.855], [-9.753, 1.459, 13.036], [-5.626, 1.458, 13.036], [-1.538, 1.48, 13.15], [-11.788, 4.174, 14.663], [-3.594, 4.174, 14.665], [-7.691, 1.477, 14.659], [-7.691, 4.075, 14.689], [-11.786, 1.465, 14.754], [-3.594, 1.466, 14.756], [-5.623, 2.794, 15.322], [-9.761, 2.794, 15.323], [-9.72, 0.138, 15.334], [-5.664, 0.138, 15.334], [-1.538, 2.834, 15.361], [-1.538, 0.142, 15.383], [-3.592, 2.826, 16.915], [-7.691, 2.794, 16.905], [-11.79, 2.826, 16.913], [-3.594, 0.125, 16.929], [-7.692, 0.125, 16.895], [-11.79, 0.124, 16.928], [-1.537, 4.13, 17.584], [-5.645, 4.134, 17.562], [-9.737, 4.134, 17.562], [-1.537, 1.476, 17.593], [-5.637, 1.472, 17.577], [-9.745, 1.472, 17.577], [-3.604, 4.129, 19.227], [-7.69, 4.149, 19.188], [-11.777, 4.13, 19.227], [-3.593, 1.467, 19.24], [-7.69, 1.487, 19.211], [-11.788, 1.468, 19.24], [-1.538, 2.773, 19.882], [-5.65, 2.783, 19.896], [-9.733, 2.783, 19.896], [-1.538, 0.112, 19.861], [-5.647, 0.178, 19.901], [-9.736, 0.178, 19.901], [-3.605, 2.79, 21.447], [-7.691, 2.887, 21.425], [-11.778, 2.79, 21.446], [-3.63, 0.124, 21.46], [-7.691, 0.216, 21.383], [-11.753, 0.125, 21.46], [-1.536, 4.109, 22.077], [-5.66, 4.164, 22.104], [-9.723, 4.164, 22.102], [-1.538, 1.383, 22.049], [-5.683, 1.527, 22.205], [-9.696, 1.528, 22.205]]}, "structure_relaxed_in_r2scan": {"lattice_angstrom": [[0.0, 5.329, 0.0], [-12.307, 0.0, 0.0], [-3.072, 0.907, 39.408]], "species": ["Sb", "Sb", "Sb", "Ni", "Ni", "Ni", "Ni", "Ni", "Ni", "Ni", "Ni", "Ni", "Ni", "Ni", "Ni", "Ni", "Ni", "Si", "Si", "Si", "Si", "Si", "Si", "Si", "Si", "C", "C", "C", "C", "C", "C", "C", "C", "Si", "Si", "Si", "Si", "Si", "Si", "Si", "Si", "C", "C", "C", "C", "C", "C", "C", "C", "Si", "Si", "Si", "Si", "Si", "Si", "Si", "Si", "C", "C", "C", "C", "C", "C", "C", "C", "Si", "Si", "Si", "Si", "Si", "Si", "Si", "Si", "C", "C", "C", "C", "C", "C", "C", "C", "Si", "Si", "Si", "Si", "Si", "Si", "Si", "Si", "C", "C", "C", "C", "C", "C", "C", "C", "Si", "Si", "Si", "Si", "Si", "Si", "Si", "Si", "C", "C", "C", "C", "C", "C", "C", "C", "Si", "Si", "Si", "Si", "Si", "Si", "Si", "Si", "C", "C", "C", "C", "C", "C", "C", "C", "Si", "Si", "Si", "Si", "Si", "Si", "Si", "Si", "C", "C", "C", "C", "C", "C", "C", "C", "Si", "Si", "Si", "Si", "Si", "Si", "Si", "Si", "C", "C", "C", "C", "C", "C", "C", "C", "Si", "Si", "Si", "Si", "Si", "Si", "Si", "Si", "Ni", "Ni", "Ni", "Ni", "Ni", "Ni", "Ni", "Ni", "Ni", "Sb", "Sb", "Sb", "Sb", "Sb", "Ni", "Sb", "Ni", "Ni", "Ni", "Ni", "Ni", "Ni", "Ni", "Ni", "Ni", "Ni", "Ni", "Ni", "Ni", "Ni", "Ni", "Ni", "Ni", "Sb", "Sb", "Sb", "Sb", "Sb", "Sb", "Ni", "Ni", "Ni", "Ni", "Ni", "Ni", "Ni", "Ni", "Ni", "Ni", "Ni", "Ni", "Ni", "Ni", "Ni", "Ni", "Ni", "Ni", "Sb", "Sb", "Sb"], "cartesian_positions_angstrom": [[-4.618, 3.58, -15.794], [-0.536, 3.178, -15.689], [-8.701, 3.178, -15.688], [-0.68, 0.487, -15.596], [-8.558, 0.486, -15.597], [-4.617, 1.018, -15.494], [-10.771, 1.703, -15.24], [-6.8, 2.119, -13.944], [-2.434, 2.118, -13.943], [-3.366, 5.234, -13.683], [-5.866, 5.236, -13.682], [-10.77, 4.873, -13.59], [-8.165, 4.357, -13.55], [-1.068, 4.356, -13.55], [-0.112, 1.575, -13.515], [-9.121, 1.574, -13.515], [-4.617, 3.055, -13.452], [-7.552, 0.752, -12.286], [-1.681, 0.751, -12.286], [-6.387, 3.593, -12.287], [-2.845, 3.593, -12.287], [-4.615, 1.153, -12.373], [-9.54, 3.402, -12.195], [-11.998, 3.403, -12.194], [-10.77, 1.178, -12.154], [-4.616, 0.929, -10.463], [-6.197, 3.556, -10.414], [-3.035, 3.556, -10.414], [-1.554, 0.874, -10.397], [-7.677, 0.874, -10.397], [-10.769, 0.879, -10.316], [-12.286, 3.539, -10.33], [-9.252, 3.538, -10.331], [-4.616, 4.456, -9.854], [-3.078, 1.782, -9.78], [-6.154, 1.782, -9.78], [-7.712, 4.436, -9.75], [-1.52, 4.436, -9.75], [-9.22, 1.766, -9.732], [-0.011, 1.766, -9.732], [-10.769, 4.431, -9.704], [-4.616, 4.448, -7.933], [-6.151, 1.781, -7.89], [-3.08, 1.781, -7.89], [-7.694, 4.441, -7.866], [-1.537, 4.441, -7.866], [-9.221, 1.767, -7.851], [-0.01, 1.767, -7.851], [-10.769, 4.441, -7.832], [-6.148, 0.002, -7.258], [-4.616, 2.675, -7.263], [-3.083, 0.002, -7.258], [-10.769, 2.658, -7.226], [-7.687, 2.664, -7.235], [-1.544, 2.664, -7.235], [-9.226, 5.325, -7.217], [-0.005, -0.004, -7.217], [-9.228, -0.002, -5.332], [-10.769, 2.66, -5.337], [-6.149, 5.331, -5.358], [-7.689, 2.664, -5.344], [-3.081, 5.331, -5.358], [-4.615, 2.671, -5.361], [-0.003, -0.003, -5.332], [-1.542, 2.664, -5.344], [-10.769, 4.438, -4.713], [-0.002, 1.775, -4.714], [-7.687, 4.441, -4.718], [-9.228, 1.775, -4.714], [-4.615, 4.443, -4.724], [-6.15, 1.778, -4.724], [-1.544, 4.441, -4.718], [-3.081, 1.778, -4.724], [-10.768, 4.441, -2.831], [0.0, 1.776, -2.831], [-7.692, 4.441, -2.831], [-9.23, 1.776, -2.831], [-4.615, 4.441, -2.831], [-6.153, 1.776, -2.831], [-1.538, 4.441, -2.831], [-3.077, 1.776, -2.831], [0.0, 3.553, -2.204], [-1.538, 0.888, -2.204], [-9.23, 3.553, -2.204], [-10.768, 0.888, -2.204], [-6.153, 3.553, -2.204], [-7.692, 0.888, -2.204], [-3.077, 3.553, -2.204], [-4.615, 0.888, -2.204], [0.0, 3.553, -0.317], [-1.538, 0.888, -0.317], [-9.23, 3.553, -0.317], [-10.768, 0.888, -0.317], [-6.153, 3.553, -0.317], [-7.692, 0.888, -0.317], [-3.077, 3.553, -0.317], [-4.615, 0.888, -0.317], [-9.23, 0.0, 0.314], [-10.768, 2.664, 0.314], [-6.153, 5.329, 0.314], [-7.692, 2.664, 0.314], [-3.077, 5.329, 0.314], [-4.615, 2.664, 0.314], [0.0, 0.0, 0.314], [-1.538, 2.664, 0.314], [-9.23, 0.0, 2.206], [-10.768, 2.664, 2.206], [-6.153, 5.329, 2.206], [-7.692, 2.664, 2.206], [-3.077, 5.329, 2.206], [-4.615, 2.664, 2.206], [0.0, 0.0, 2.206], [-1.538, 2.664, 2.206], [0.0, 3.553, 2.831], [-1.538, 0.888, 2.831], [-9.23, 3.553, 2.831], [-10.768, 0.888, 2.831], [-6.153, 3.553, 2.831], [-7.692, 0.888, 2.831], [-3.077, 3.553, 2.831], [-4.615, 0.888, 2.831], [-0.004, 3.551, 4.726], [-1.538, 0.885, 4.725], [-9.234, 3.557, 4.715], [-10.772, 0.891, 4.717], [-6.149, 3.558, 4.715], [-7.692, 0.892, 4.709], [-3.072, 3.551, 4.726], [-4.612, 0.891, 4.717], [-10.776, 4.446, 5.344], [-0.004, 1.772, 5.356], [-7.692, 4.446, 5.328], [-9.231, 1.779, 5.33], [-4.607, 4.446, 5.344], [-6.152, 1.779, 5.33], [-1.538, 4.442, 5.368], [-3.073, 1.772, 5.356], [-7.691, 4.452, 7.21], [-9.227, 1.782, 7.214], [-6.156, 1.783, 7.214], [-10.777, 4.449, 7.232], [-4.606, 4.449, 7.231], [-3.075, 1.771, 7.251], [-12.308, 1.771, 7.252], [-1.539, 4.444, 7.276], [-7.692, 2.684, 7.821], [-10.767, 2.674, 7.841], [-4.616, 2.674, 7.841], [-9.234, 5.33, 7.842], [-6.148, 5.33, 7.842], [-1.538, 2.663, 7.896], [-3.08, 5.327, 7.919], [-12.304, 5.327, 7.919], [-7.692, 2.715, 9.714], [-9.232, 5.335, 9.726], [-10.742, 2.671, 9.725], [-6.152, 5.335, 9.726], [-4.641, 2.671, 9.725], [-1.538, 2.646, 9.792], [-3.083, 5.31, 9.847], [-12.301, 5.31, 9.847], [-6.17, 1.777, 10.26], [-9.213, 1.777, 10.26], [-3.112, 1.803, 10.395], [-12.271, 1.802, 10.395], [-7.692, 4.52, 10.437], [-10.703, 4.403, 10.494], [-4.68, 4.403, 10.494], [-1.538, 4.395, 10.56], [-7.691, 2.618, 11.852], [-11.838, 0.207, 12.163], [-3.543, 0.207, 12.16], [-3.498, 2.778, 12.468], [-11.884, 2.778, 12.467], [-7.691, 0.013, 12.565], [-9.844, 4.11, 12.77], [-5.538, 4.111, 12.77], [-1.538, 4.242, 12.874], [-9.754, 1.454, 13.062], [-5.628, 1.454, 13.062], [-1.538, 1.467, 13.224], [-11.789, 4.175, 14.651], [-3.593, 4.175, 14.65], [-7.691, 1.449, 14.684], [-7.691, 4.048, 14.655], [-11.781, 1.456, 14.782], [-3.601, 1.456, 14.782], [-5.615, 2.796, 15.319], [-9.767, 2.796, 15.319], [-9.707, 0.117, 15.346], [-5.675, 0.116, 15.346], [-1.538, 2.837, 15.388], [-1.538, 0.115, 15.412], [-3.586, 2.828, 16.926], [-7.691, 2.781, 16.889], [-11.796, 2.828, 16.926], [-3.597, 0.114, 16.939], [-7.691, 0.1, 16.901], [-11.784, 0.114, 16.939], [-1.538, 4.128, 17.617], [-5.642, 4.116, 17.567], [-9.74, 4.116, 17.567], [-1.538, 1.468, 17.611], [-5.638, 1.464, 17.574], [-9.744, 1.464, 17.575], [-3.603, 4.123, 19.251], [-7.691, 4.129, 19.188], [-11.779, 4.123, 19.251], [-3.592, 1.458, 19.244], [-7.691, 1.5, 19.209], [-11.789, 1.458, 19.244], [-1.537, 2.76, 19.912], [-5.64, 2.774, 19.903], [-9.741, 2.774, 19.903], [-1.538, 0.104, 19.891], [-5.652, 0.18, 19.888], [-9.729, 0.18, 19.888], [-3.597, 2.781, 21.477], [-7.691, 2.861, 21.445], [-11.784, 2.781, 21.478], [-3.636, 0.136, 21.476], [-7.691, 0.213, 21.37], [-11.746, 0.136, 21.476], [-1.537, 4.108, 22.106], [-5.658, 4.175, 22.046], [-9.723, 4.176, 22.046], [-1.538, 1.364, 22.089], [-5.693, 1.527, 22.235], [-9.688, 1.528, 22.236]]}}, {"contact_face": "(100)", "contact_strains_percent": [3.0, 1.1], "area_angstrom2": 49.2, "formula": "C48Ni42Sb13Si53", "electron_barrier_eV": 1.17, "hole_barrier_eV": 1.74, "interface_energy_J_per_m2": 1.36, "rough_electron_barrier_at_the_opposite_face_eV": 1.68, "k_mesh": [6, 4, 1], "largest_force_eV_per_angstrom": 0.056, "relaxation_settled": true, "thickest_mixed_layer_angstrom": 0.0, "contact_atoms": 55, "contact_atoms_over_3.6_angstrom_from_the_semiconductors": 38, "structure_from_the_learned_potential": {"lattice_angstrom": [[0.0, 5.329, 0.0], [-9.23, 0.0, 0.0], [-2.778, 2.284, 36.426]], "species": ["Ni", "Ni", "Sb", "Sb", "Ni", "Ni", "Ni", "Ni", "Sb", "Ni", "Ni", "Ni", "Ni", "Ni", "Ni", "Si", "Si", "Si", "Si", "Si", "C", "C", "C", "C", "C", "C", "Si", "Si", "Si", "Si", "Si", "Si", "C", "C", "C", "C", "C", "C", "Si", "Si", "Si", "Si", "Si", "Si", "C", "C", "C", "C", "C", "C", "Si", "Si", "Si", "Si", "Si", "Si", "C", "C", "C", "C", "C", "C", "Si", "Si", "Si", "Si", "Si", "Si", "C", "C", "C", "C", "C", "C", "Si", "Si", "Si", "Si", "Si", "Si", "C", "C", "C", "C", "C", "C", "Si", "Si", "Si", "Si", "Si", "Si", "C", "C", "C", "C", "C", "C", "Si", "Si", "Si", "Si", "Si", "Si", "C", "C", "C", "C", "C", "C", "Si", "Si", "Si", "Si", "Si", "Si", "Ni", "Ni", "Ni", "Ni", "Ni", "Ni", "Sb", "Sb", "Ni", "Sb", "Ni", "Sb", "Ni", "Ni", "Ni", "Ni", "Sb", "Sb", "Ni", "Ni", "Ni", "Ni", "Ni", "Ni", "Ni", "Ni", "Ni", "Ni", "Ni", "Ni", "Sb", "Sb", "Sb", "Sb", "Ni", "Ni", "Ni", "Ni", "Ni", "Ni"], "cartesian_positions_angstrom": [[-0.463, 3.02, -13.345], [-0.471, 0.373, -13.305], [-2.707, 4.415, -13.335], [-7.351, 4.348, -13.293], [-5.123, 0.346, -13.252], [-7.298, 1.761, -13.212], [-5.009, 2.971, -13.206], [-2.804, 1.776, -13.163], [-9.164, 1.722, -11.144], [-2.097, 0.43, -11.198], [-9.161, 4.291, -11.184], [-6.91, 0.447, -11.14], [-3.427, 3.496, -11.105], [-4.509, 1.266, -11.089], [-6.141, 3.347, -11.071], [-4.794, 4.691, -9.864], [-1.644, 4.18, -9.751], [-2.879, 1.861, -9.709], [-7.618, 4.295, -9.664], [-6.098, 1.772, -9.629], [-4.642, 4.475, -7.937], [-1.55, 4.417, -7.886], [-3.055, 1.78, -7.853], [-7.693, 4.425, -7.832], [-9.224, 1.775, -7.816], [-6.151, 1.777, -7.801], [-0.017, 0.036, -7.286], [-3.079, -0.004, -7.265], [-1.486, 2.641, -7.234], [-4.598, 2.691, -7.254], [-7.741, 2.635, -7.219], [-6.16, -0.007, -7.208], [-6.153, 5.328, -5.332], [-7.686, 2.664, -5.324], [-3.082, 5.327, -5.364], [-4.609, 2.678, -5.358], [-0.006, -0.014, -5.356], [-1.543, 2.666, -5.331], [-7.702, 4.438, -4.717], [-0.002, 1.767, -4.727], [-4.612, 4.446, -4.715], [-6.151, 1.785, -4.718], [-1.538, 4.437, -4.724], [-3.072, 1.779, -4.725], [-7.692, 4.441, -2.831], [0.0, 1.776, -2.831], [-4.615, 4.441, -2.831], [-6.153, 1.776, -2.831], [-1.538, 4.441, -2.831], [-3.077, 1.776, -2.831], [0.0, 3.553, -2.204], [-1.538, 0.888, -2.204], [-6.153, 3.553, -2.204], [-7.692, 0.888, -2.204], [-3.077, 3.553, -2.204], [-4.615, 0.888, -2.204], [0.0, 3.553, -0.317], [-1.538, 0.888, -0.317], [-6.153, 3.553, -0.317], [-7.692, 0.888, -0.317], [-3.077, 3.553, -0.317], [-4.615, 0.888, -0.317], [-6.153, 5.329, 0.314], [-7.692, 2.664, 0.314], [-3.077, 5.329, 0.314], [-4.615, 2.664, 0.314], [0.0, 0.0, 0.314], [-1.538, 2.664, 0.314], [-6.153, 5.329, 2.206], [-7.692, 2.664, 2.206], [-3.077, 5.329, 2.206], [-4.615, 2.664, 2.206], [0.0, 0.0, 2.206], [-1.538, 2.664, 2.206], [0.0, 3.553, 2.831], [-1.538, 0.888, 2.831], [-6.153, 3.553, 2.831], [-7.692, 0.888, 2.831], [-3.077, 3.553, 2.831], [-4.615, 0.888, 2.831], [0.001, 3.552, 4.721], [-1.538, 0.887, 4.724], [-6.153, 3.554, 4.719], [-7.694, 0.891, 4.722], [-3.078, 3.553, 4.721], [-4.612, 0.89, 4.722], [-7.691, 4.443, 5.344], [-0.005, 1.779, 5.352], [-4.616, 4.442, 5.345], [-6.153, 1.777, 5.342], [-1.539, 4.435, 5.349], [-3.072, 1.779, 5.352], [-6.152, 1.78, 7.232], [-7.689, 4.443, 7.237], [-4.618, 4.442, 7.237], [-1.539, 4.429, 7.242], [-3.068, 1.782, 7.246], [-0.009, 1.781, 7.245], [-6.152, 0.014, 7.849], [-3.071, 0.003, 7.852], [-0.007, 5.332, 7.85], [-7.694, 2.657, 7.861], [-4.612, 2.659, 7.866], [-1.538, 2.664, 7.916], [-3.081, 5.329, 9.734], [-0.004, 5.33, 9.735], [-7.695, 2.656, 9.749], [-4.617, 2.662, 9.759], [-6.162, 0.034, 9.782], [-1.543, 2.659, 9.86], [-7.696, 4.437, 10.275], [-4.62, 4.443, 10.295], [-1.539, 4.486, 10.439], [-3.107, 1.737, 10.485], [-9.201, 1.737, 10.488], [-6.156, 1.829, 10.503], [-6.019, 5.304, 12.112], [-1.472, 2.665, 12.196], [-1.54, 5.29, 12.621], [-3.697, 1.416, 12.678], [-8.488, 1.383, 12.671], [-6.171, 2.513, 12.692], [-8.351, 4.013, 12.799], [-3.761, 4.004, 12.814], [-5.552, 4.004, 14.701], [-0.93, 1.381, 14.702], [-0.911, 3.972, 14.743], [-5.502, 1.264, 14.745], [-3.174, 0.038, 14.846], [-7.778, 2.635, 14.85], [-7.844, 0.044, 14.846], [-3.229, 2.653, 14.89], [-7.123, 3.995, 16.91], [-2.492, 4.0, 16.914], [-4.827, 5.302, 16.86], [-0.222, 5.336, 16.844], [-4.849, 2.659, 16.861], [-0.203, 2.659, 16.847], [-7.124, 1.32, 16.915], [-2.512, 1.334, 16.92], [-4.144, 3.994, 18.958], [-8.764, 3.99, 18.965], [-6.386, 0.006, 18.99], [-1.757, 0.017, 18.973], [-6.392, 2.644, 18.983], [-1.756, 2.642, 18.965], [-4.156, 1.328, 18.961], [-8.754, 1.323, 18.964], [-7.132, 3.978, 21.081], [-2.479, 3.986, 21.04], [-4.818, 5.305, 21.053], [-0.184, 5.308, 21.069], [-4.822, 2.708, 21.045], [-0.205, 2.655, 21.067], [-7.146, 1.323, 21.074], [-2.522, 1.338, 21.022]]}, "structure_relaxed_in_r2scan": {"lattice_angstrom": [[0.0, 5.329, 0.0], [-9.23, 0.0, 0.0], [-2.759, 2.284, 36.437]], "species": ["Ni", "Ni", "Sb", "Sb", "Ni", "Ni", "Ni", "Ni", "Sb", "Ni", "Ni", "Ni", "Ni", "Ni", "Ni", "Si", "Si", "Si", "Si", "Si", "C", "C", "C", "C", "C", "C", "Si", "Si", "Si", "Si", "Si", "Si", "C", "C", "C", "C", "C", "C", "Si", "Si", "Si", "Si", "Si", "Si", "C", "C", "C", "C", "C", "C", "Si", "Si", "Si", "Si", "Si", "Si", "C", "C", "C", "C", "C", "C", "Si", "Si", "Si", "Si", "Si", "Si", "C", "C", "C", "C", "C", "C", "Si", "Si", "Si", "Si", "Si", "Si", "C", "C", "C", "C", "C", "C", "Si", "Si", "Si", "Si", "Si", "Si", "C", "C", "C", "C", "C", "C", "Si", "Si", "Si", "Si", "Si", "Si", "C", "C", "C", "C", "C", "C", "Si", "Si", "Si", "Si", "Si", "Si", "Ni", "Ni", "Ni", "Ni", "Ni", "Ni", "Sb", "Sb", "Ni", "Sb", "Ni", "Sb", "Ni", "Ni", "Ni", "Ni", "Sb", "Sb", "Ni", "Ni", "Ni", "Ni", "Ni", "Ni", "Ni", "Ni", "Ni", "Ni", "Ni", "Ni", "Sb", "Sb", "Sb", "Sb", "Ni", "Ni", "Ni", "Ni", "Ni", "Ni"], "cartesian_positions_angstrom": [[-0.508, 3.034, -13.379], [-0.5, 0.343, -13.333], [-2.751, 4.418, -13.33], [-7.389, 4.34, -13.285], [-5.163, 0.342, -13.259], [-7.278, 1.77, -13.231], [-5.018, 2.977, -13.215], [-2.828, 1.766, -13.163], [-9.173, 1.726, -11.213], [-2.106, 0.446, -11.212], [-9.182, 4.299, -11.189], [-6.924, 0.467, -11.17], [-3.388, 3.471, -11.072], [-4.527, 1.226, -11.087], [-6.085, 3.365, -11.071], [-4.758, 4.674, -9.831], [-1.626, 4.234, -9.734], [-2.92, 1.821, -9.689], [-7.61, 4.302, -9.679], [-6.133, 1.775, -9.631], [-4.631, 4.474, -7.926], [-1.546, 4.42, -7.881], [-3.05, 1.782, -7.845], [-7.683, 4.429, -7.843], [-9.22, 1.776, -7.824], [-6.145, 1.777, -7.806], [-0.005, 0.039, -7.282], [-3.074, -0.002, -7.252], [-1.478, 2.641, -7.226], [-4.598, 2.688, -7.249], [-7.737, 2.638, -7.226], [-6.156, -0.004, -7.208], [-6.152, 5.328, -5.332], [-7.682, 2.666, -5.329], [-3.079, 5.329, -5.356], [-4.609, 2.678, -5.355], [-0.002, -0.014, -5.355], [-1.54, 2.666, -5.329], [-7.7, 4.436, -4.717], [0.003, 1.769, -4.728], [-4.612, 4.445, -4.716], [-6.153, 1.784, -4.719], [-1.533, 4.437, -4.722], [-3.071, 1.782, -4.724], [-7.692, 4.441, -2.831], [0.0, 1.776, -2.831], [-4.615, 4.441, -2.831], [-6.153, 1.776, -2.831], [-1.538, 4.441, -2.831], [-3.077, 1.776, -2.831], [0.0, 3.553, -2.204], [-1.538, 0.888, -2.204], [-6.153, 3.553, -2.204], [-7.692, 0.888, -2.204], [-3.077, 3.553, -2.204], [-4.615, 0.888, -2.204], [0.0, 3.553, -0.317], [-1.538, 0.888, -0.317], [-6.153, 3.553, -0.317], [-7.692, 0.888, -0.317], [-3.077, 3.553, -0.317], [-4.615, 0.888, -0.317], [-6.153, 5.329, 0.314], [-7.692, 2.664, 0.314], [-3.077, 5.329, 0.314], [-4.615, 2.664, 0.314], [0.0, 0.0, 0.314], [-1.538, 2.664, 0.314], [-6.153, 5.329, 2.206], [-7.692, 2.664, 2.206], [-3.077, 5.329, 2.206], [-4.615, 2.664, 2.206], [0.0, 0.0, 2.206], [-1.538, 2.664, 2.206], [0.0, 3.553, 2.831], [-1.538, 0.888, 2.831], [-6.153, 3.553, 2.831], [-7.692, 0.888, 2.831], [-3.077, 3.553, 2.831], [-4.615, 0.888, 2.831], [0.002, 3.552, 4.72], [-1.537, 0.885, 4.723], [-6.151, 3.552, 4.719], [-7.691, 0.89, 4.722], [-3.076, 3.551, 4.721], [-4.611, 0.888, 4.722], [-7.688, 4.441, 5.343], [-0.002, 1.778, 5.348], [-4.614, 4.44, 5.345], [-6.15, 1.776, 5.342], [-1.537, 4.434, 5.347], [-3.07, 1.778, 5.35], [-6.147, 1.775, 7.231], [-7.686, 4.438, 7.234], [-4.615, 4.439, 7.236], [-1.536, 4.431, 7.237], [-3.067, 1.78, 7.244], [-0.004, 1.779, 7.239], [-6.15, 0.008, 7.853], [-3.069, 0.001, 7.853], [-0.002, 5.33, 7.85], [-7.689, 2.652, 7.863], [-4.609, 2.656, 7.872], [-1.534, 2.664, 7.907], [-3.075, 5.323, 9.733], [0.002, 5.325, 9.731], [-7.688, 2.647, 9.745], [-4.606, 2.655, 9.761], [-6.161, 0.023, 9.78], [-1.532, 2.655, 9.839], [-7.702, 4.421, 10.275], [-4.608, 4.435, 10.289], [-1.534, 4.482, 10.427], [-3.094, 1.734, 10.484], [-9.194, 1.734, 10.484], [-6.147, 1.826, 10.509], [-5.93, 5.255, 12.095], [-1.452, 2.738, 12.167], [-1.539, 5.296, 12.621], [-3.639, 1.438, 12.697], [-8.525, 1.417, 12.688], [-6.187, 2.491, 12.708], [-8.315, 4.047, 12.81], [-3.747, 3.997, 12.852], [-5.574, 4.019, 14.678], [-0.951, 1.387, 14.688], [-0.932, 3.949, 14.707], [-5.497, 1.259, 14.734], [-3.169, 0.048, 14.877], [-7.774, 2.64, 14.865], [-7.86, 0.064, 14.859], [-3.247, 2.657, 14.942], [-7.144, 4.0, 16.914], [-2.497, 4.002, 16.934], [-4.842, 5.3, 16.864], [-0.255, 5.34, 16.842], [-4.895, 2.657, 16.87], [-0.219, 2.665, 16.842], [-7.138, 1.31, 16.928], [-2.528, 1.334, 16.956], [-4.158, 3.994, 18.959], [-8.778, 3.991, 18.971], [-6.395, -0.003, 18.997], [-1.764, 0.022, 18.992], [-6.408, 2.647, 18.994], [-1.757, 2.652, 18.977], [-4.173, 1.334, 18.966], [-8.761, 1.327, 18.952], [-7.144, 3.978, 21.096], [-2.491, 3.991, 21.056], [-4.834, 5.309, 21.054], [-0.184, 5.326, 21.07], [-4.837, 2.707, 21.057], [-0.216, 2.655, 21.071], [-7.152, 1.327, 21.066], [-2.524, 1.346, 21.012]]}}], "notes_on_the_results": {"notes": ["the search could add or remove atoms at the chemical potentials given, as if from a reservoir, and the interface energy includes what that gained; had the two crystals been their only source, with pure elements left over, the same cells would give 1.45 J/m², or less if those elements reacted in turn"]}, "run_times": ["structure search with the learned potential PET-MAD, 4 runs (101 to 229 atoms): 588 to 1,870 s each on 16 vCPUs (AMD EPYC).", "r²SCAN relaxation in our DFT code, 4 runs (101 to 229 atoms): 67 to 495 s each on 16 vCPUs (AMD EPYC).", "r²SCAN single point in our DFT code (101 atoms): 680 s on 16 vCPUs (Intel Xeon).", "r²SCAN single point in our DFT code, 3 runs (156 to 229 atoms): 220 to 238 s each on 16 vCPUs (AMD EPYC)."]}